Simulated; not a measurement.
{"formula": "Ca3Ni2Pt7", "space_group": "R-3m", "property": "relaxed structure and formation energy", "method": {"name": "r²SCAN", "program": "our DFT code", "known_error": "On magnetic metals in our tests, it missed measured formation enthalpies by 0.08 eV per atom and volumes by 2% on average. Its competing phases and elements may have used any of our builds. Put on one zero, their energies agreed within 0.13 meV per atom in nine of ten, but about one magnetic run in fifty ended in another state."}, "notes": ["A learned potential took the relaxation's first steps, and DFT finished it. No distortion of lower symmetry was looked for, except any that an order of spins or orbitals brings, so the crystal may be unstable against one.", "The values with spin–orbit coupling rest on a further run, with no atom moved and the spins started along c. All the others leave it out. In our tests on six compounds, our DFT code and VASP differed by 0.01 eV per atom on average in the coupling's effect on the formation energy.", "The hull is built from a list of measured and predicted phases of these elements, in the same method. Most of those were relaxed by a learned potential and then loosely by DFT, which in a few left the potential's cell as it was.", "In our tests the cohesive energies of 22 transition metals missed by 0.4 eV per atom on average, and a compound carries its elements' errors in proportion.", "The states at the Fermi level are averaged over about 0.1 eV.", "A label such as Ca1 counts that element's sites, in the structure's order.", "The formation energy is relative to fcc Ca, ferromagnetic fcc Ni and fcc Pt.", "Our list of phases has no other structure of this formula, so none was compared.", "r²SCAN can give a metal moments that are too large, or that the real one lacks, and can choose the wrong order."], "structure": {"cell": {"a": 5.357, "c": 25.411}, "sites": [["Ca", "3a", 0, 0, 0], ["Ca", "6c", 0, 0, 0.1405], ["Ni", "6c", 0, 0, 0.3325], ["Pt", "3b", 0, 0, 0.5], ["Pt", "18h", 0.1657, 0.8343, 0.2541]], "relaxed_in": "r²SCAN", "before_relaxation": {"source": "a calculated one from the Open Quantum Materials Database", "space_group": "R-3m", "cell": {"a": 5.392, "c": 25.589}, "sites": [["Ca", "3a", 0, 0, 0], ["Ca", "6c", 0, 0, 0.1408], ["Ni", "6c", 0, 0, 0.3328], ["Pt", "3b", 0, 0, 0.5], ["Pt", "18h", 0.1653, 0.8347, 0.2535]]}}, "values": {"formation_energy_eV_per_atom": -0.771, "energy_above_hull_meV_per_atom": 23, "cohesive_energy_eV_per_atom": 5.38, "band_gap_eV": 0.0, "states_at_fermi_level_per_eV_per_atom": 0.47, "unenhanced_sommerfeld_coefficient_mJ_per_K2_per_mol_of_atoms": 1.1, "density_g_per_cm3": 12.64, "volume_Å3_per_atom": 17.54, "magnetic_order": "antiferromagnetic", "kind_of_order_is_decided_in_this_method": true, "net_moment_μB_per_formula_unit": 0.0, "formation_energy_with_spin_orbit_eV_per_atom": -0.752, "band_gap_with_spin_orbit_eV": 0.0, "states_at_fermi_level_with_spin_orbit_per_eV_per_atom": 0.48, "dimensions_of_bonding": 3, "is_polar": false, "nearest_neighbours_Å": {"Ni–Pt": 2.52, "Pt–Pt": 2.66, "Ca–Ni": 3.09, "Ca–Pt": 3.1}, "neighbours": {"Ca1": "6 Ni at 3.09 Å, 12 Pt at 3.35 Å and 2 Ca at 3.57 Å", "Ca2": "12 Pt (6 at 3.10, 3 at 3.16 and 3 at 3.27 Å) and 4 Ca (3 at 3.37 and 1 at 3.57 Å)", "Ni": "6 Pt (3 at 2.52 and 3 at 2.56 Å), 3 Ca at 3.09 Å and 3 Ni at 3.09 Å", "Pt1": "6 Pt at 2.71 Å and 6 Ca at 3.16 Å [icosahedron]", "Pt2": "2 Ni at 2.52 and 2.56 Å, 5 Pt (2 at 2.66, 2 at 2.69 and 1 at 2.71 Å) and 5 Ca (2 at 3.10, 1 at 3.27 and 2 at 3.35 Å) [icosahedron]"}, "lowest_mixture_of_other_formulas": [{"formula": "CaPt2", "space_group": "Fd-3m", "share_of_atoms": 0.667, "formation_energy_eV_per_atom": -1.024, "structure_is_from": "the Materials Project"}, {"formula": "Ni3Pt", "space_group": "Pm-3m", "share_of_atoms": 0.222, "formation_energy_eV_per_atom": -0.09, "structure_is_from": "the Materials Project"}, {"formula": "CaPt3", "space_group": "R-3m", "share_of_atoms": 0.111, "formation_energy_eV_per_atom": -0.824, "structure_is_by_analogy": true}], "energy_above_that_mixture_meV_per_atom": 23}, "notes_on_the_results": {"notes": ["The relaxed crystal is itself among the listed phases, one from OQMD."]}, "run_times": {"relaxation_and_ground_state": ["The learned potential PET-OMat, first guess at the structure, which DFT may not use (12 atoms): 11 s on 4 vCPUs (AMD EPYC).", "Our DFT code, r²SCAN single point, 5 runs (12 atoms): from 10 s (242 k-points, light settings) to 32 s (242 k-points, spin-polarised, light settings) on 4 vCPUs (AMD EPYC), summing to 95 s.", "Our DFT code, r²SCAN single point, 6 runs (spin-polarised): from 15 s (12 atoms, 500 k-points) to 43 s (24 atoms, 128 k-points, light settings) on 16 vCPUs (AMD EPYC), summing to 2.8 min.", "Our DFT code, r²SCAN relaxation, 2 runs (spin-polarised): 16 s (12 atoms, 196 k-points, 5 steps) and 31 s (24 atoms, 98 k-points, 4 steps) on 16 vCPUs (AMD EPYC).", "Our DFT code, r²SCAN single point, 3 runs (24 atoms, spin-polarised, light settings): from 48 s (121 k-points) to 2.5 min (128 k-points) on 16 vCPUs (AMD EPYC), summing to 4.6 min.", "Our DFT code, r²SCAN single point with band energies (24 atoms, 256 k-points, bands at 88 k-points, spin-polarised): 2.0 min on 16 vCPUs (AMD EPYC).", "Our DFT code, r²SCAN single point with density of states (24 atoms, 64 k-points, 512-point k-mesh for the density of states, spin-polarised): 45 s on 16 vCPUs (AMD EPYC).", "Our DFT code, r²SCAN+SOC single point with density of states (24 atoms, 64 k-points, 512-point k-mesh for the density of states): 2.4 min on 16 vCPUs (AMD EPYC).", "Together these used 3.7 vCPU-hours."]}}